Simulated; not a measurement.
{"formula": "NaAcCd2O4", "space_group": "I4/mmm", "property": "spin–orbit splittings at the band edges", "method": {"name": "r²SCAN with spin–orbit coupling", "program": "dft", "known_error": "In our tests on 11 semiconductors with no atom heavier than tellurium, r²SCAN's split-off energies were typically 5% under the measured ones (in Carrier and Wei, arXiv:cond-mat/0403409), while its gaps are usually too narrow, and its spin splittings have had only one test against measurement (Sakano et al., arXiv:1205.3005)."}, "notes": ["The bands, and so the gap, were made self-consistent with spin–orbit coupling, with no atom moved.", "The remaining notes are on the crystal's structure and ground state.", "The gap of an oxide of Zn, Cd, In or tetravalent Sn in r²SCAN is often half the real one.", "With spin–orbit coupling a gap in r²SCAN is usually too narrow, so it needn't be nearer the real one than the gap without."], "structure": {"cell": {"a": 4.901, "c": 9.762}, "sites": [["Na", "2a", 0, 0, 0], ["Cd", "4d", 0, 0.5, 0.25], ["Ac", "2b", 0, 0, 0.5], ["O", "4c", 0, 0.5, 0], ["O", "4e", 0, 0, 0.2429]], "relaxed_in": "r²SCAN", "starting_structure": "a calculated one from the Alexandria database"}, "values": {"r²SCAN_gap_without_the_coupling_eV": 0.26, "r²SCAN_gap_with_the_coupling_eV": 0.0}, "ground_state": {"method": "r²SCAN", "program": "dft", "energy_above_hull_meV_per_atom": 61, "magnetic_order": "none"}, "notes_on_the_results": {"notes": ["With the coupling any gap is under 0.05 eV in this functional, so there are no band edges to tell of.", "HSE06 with the coupling keeps a gap, of 0.68 eV."]}, "run_times": {"this_property": ["r²SCAN+SOC single point with band energies (8 atoms, 128 k-points, with a search for the band edges over many further k-points): 87 s on 16 vCPUs (Intel Xeon)."]}}